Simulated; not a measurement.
{"formula": "Si", "space_group": "Cmcm", "property": "relaxed structure and formation energy", "method": {"name": "r²SCAN", "program": "dft", "known_error": "On elements in our tests, it missed measured volumes by 1.5% on average. Its competing phases and elements may have used any of our builds. Put on one zero, their energies agreed within 0.13 meV per atom in nine of ten, but about one magnetic run in fifty ended in another state."}, "notes": ["A learned potential took the relaxation's first steps, and DFT finished it. No distortion of lower symmetry was looked for, except any that an order of spins or orbitals brings, so the crystal may be unstable against one.", "The hull is built from a list of measured and predicted phases of these elements, in the same method. Most of those were relaxed by a learned potential and then loosely by DFT, which in a few left the potential's cell as it was.", "A label such as Si1 counts that element's sites, in the structure's order.", "A crystal with this formula and space group has been made, but this one began from another, predicted structure, and needn't have the same arrangement of atoms.", "The formation energy is relative to diamond Si.", "The gap in r²SCAN is typically 20 to 30% too narrow, by our tests."], "values": {"formation_energy_eV_per_atom": 0.048, "energy_above_hull_meV_per_atom": 48, "cohesive_energy_eV_per_atom": 4.62, "band_gap_eV": 1.16, "gap_is_direct": false, "least_direct_gap_eV": 1.26, "density_g_per_cm3": 2.25, "volume_Å3_per_atom": 20.7, "magnetic_order": "none", "dimensions_of_bonding": 3, "is_polar": false, "nearest_neighbours_Å": {"Si–Si": 2.33}, "neighbours": {"Si1": "4 Si (2 at 2.33 and 2 at 2.35 Å) [tetrahedron, angles 107 to 120°]", "Si2": "4 Si (2 at 2.34 and 2 at 2.35 Å) [tetrahedron, angles 94 to 113°]", "Si3": "4 Si (1 at 2.33, 1 at 2.34 and 2 at 2.36 Å) [tetrahedron, angles 103 to 117°]", "Si4": "4 Si (3 at 2.36 and 1 at 2.45 Å) [tetrahedron, angles 102 to 123°]"}}, "measured": ["Measured: band gap 1.29 eV (powder, optical absorption edge).", "Measured: band gap 1.3 eV (open-framework Si24, quasidirect).", "Measured on Si (diamond structure, Fd-3m): cohesive energy 4.63 eV per atom.", "Measured on Si (Fd-3m): cohesive energy 455.6 kJ/mol, or 4.722 eV per atom (298 K).", "Measured: density 2.163 g/cm³ (Si24).", "Measured: smallest direct gap 1.39 eV (powder, optical absorption edge).", "Measured: smallest direct gap 1.51 eV (single crystal, optical absorption).", "Measured on Si (Fd-3m): volume 20.02 Å³/atom (diffraction).", "Measured on Si (Fd-3m): volume 20.02 Å³/atom (298 K, diffraction)."], "structure": {"cell": {"a": 3.844, "b": 17.327, "c": 7.459}, "sites": [["Si", "4c", 0, 0.1985, 0.25], ["Si", "4c", 0, 0.7765, 0.25], ["Si", "8f", 0, 0.1312, 0.5205], ["Si", "8f", 0, 0.4428, 0.086]], "relaxed_in": "r²SCAN", "before_relaxation": {"source": "a calculated one from the Open Quantum Materials Database", "space_group": "Cmcm", "cell": {"a": 3.861, "b": 17.376, "c": 7.487}, "sites": [["Si", "4c", 0, 0.1982, 0.25], ["Si", "4c", 0, 0.7763, 0.25], ["Si", "8f", 0, 0.131, 0.5211], ["Si", "8f", 0, 0.4428, 0.0865]]}}, "notes_on_the_results": {"notes": ["Another structure of this formula, a measured one (COD 4104917) in space group Fd-3m, lies 48 meV per atom below the crystal. That structure has a formation energy of 0.000 eV per atom and 20.2 Å³ per atom, and is listed with 2 atoms in its primitive cell. On its own mesh of k-points, that structure's gap is 0.8 eV in r²SCAN (a full calculation, which looks between those k-points, may find it up to 1 eV narrower, or closed).", "No moments survive from a start with parallel spins.", "The band gap is indirect, from Γ to a point near k = (0, 0.5, 0). At their nearest, the two edges' k-points lie 0.18 Å⁻¹ apart. The least direct gap lies at Γ. Here k is in the reciprocal axes of the conventional cell."]}, "run_times": {"relaxation_and_ground_state": ["The learned potential PET-MAD, first guess at the structure, which DFT may not use (12 atoms): 12 s on 4 vCPUs (AMD EPYC).", "r²SCAN single point, 2 runs (12 atoms): 12 s (40 k-points, spin-polarised) and 17 s (200 k-points) on 4 vCPUs.", "r²SCAN relaxation (12 atoms, 40 k-points, 5 steps): 12 s on 4 vCPUs (AMD EPYC).", "r²SCAN single point with band energies, 2 runs (12 atoms, 40 k-points): 10 s (bands at 41 k-points) and 12 s (bands at 65 k-points) on 4 vCPUs (AMD EPYC).", "Together these used 5.0 vCPU-minutes."]}}